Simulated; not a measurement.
{"material": "amorphous SiO₂/largely crystalline HfO₂ with an oxide layer of 75% Ta and 25% Ca", "family": "dipole layers between amorphous silica and largely crystalline hafnia", "design": {"dopant": "Ca", "codopant": "Ta", "share": 75}, "added_cations_1e14_per_cm2": {"Ca": 1.81, "Ta": 5.44}, "method": "Learned potentials made this structure. NEP89 quenched the two films, and PET-MAD relaxed them, and then, with every mass set to 25 u, melted the middle of the stack at 5000 K, held it at 3200 K for 4.5 ps, cooled it to 1400 K in 9 ps and then to 100 K, and relaxed it. r²SCAN at 500 eV (PAW, Γ point, dipole correction) then relaxed it for up to 12 steps, towards 0.12 eV/Å. Atoms tagged 0 stayed where the potentials put them, and those tagged 2 moved as one body. The undoped stacks' and crystalline oxides' values were calculated beforehand in the DFT code, with the same PAW files. A threshold shift is the vacuum step of a blank, which is the same stack with a layer of HfO₂, less this stack's.", "check_against_measurements": "This method missed its check: for six elements, differences between mean shifts were 0.32 V off, where 0.25 was allowed and predicting no change gives 0.44. That supports a large change's direction, and not its size. The other quantities are unchecked. No measured shift was compared for Ca.", "limits": "There is no silicon channel, gate metal or fixed charge, and the layer was put at the interface by hand. The potentials have no explicit long-range electrostatics. PET-MAD's energies favour large dipoles more than r²SCAN's do, so it probably exaggerates differences between layers. The slab's free faces can set its gap. The melt's height is fixed by an assumed volume for each oxide, which the added thickness mostly repeats.", "note": "This is one small glass. Its step scatters from glass to glass by 0.6 to 1.2 V, depending on the layer, so only the mean of many is a prediction. A state's shares are as the DFT code divides it among the atoms, and another division would give other shares.", "zero_of_the_shifts": "The blank only adds HfO₂ to HfO₂, which should shift nothing, yet its vacuum step lies 0.26 ± 0.05 V from that of the stack with no layer, for an unknown cause. So the zero of these shifts is unsure by about that much, and those from the blank were mostly more negative than the measured ones.", "threshold_shift_of_all_cells_V": {"mean": -0.268, "standard_error": 0.07, "cells": 128, "mean_from_the_stack_with_no_layer": -0.003}, "r2SCAN": {"vacuum_step_hafnia_less_silica_eV": -1.732, "slab_gap_eV": 3.877, "highest_filled_state_shares": {"Si": 0.0, "O": 0.95, "Hf": 0.04, "Ta": 0.01, "Ca": 0.0}, "lowest_empty_state_shares": {"Si": 0.0, "O": 0.36, "Hf": 0.08, "Ta": 0.56, "Ca": 0.0}, "threshold_shift_V": 0.466, "largest_force_left_eV_per_angstrom": 0.051, "dopants": {"Ca": {"effective_coordination_number": 4.89, "oxygen_bond_angstrom": 2.411, "share_of_its_oxygens_on_Si": 0.17, "share_of_its_oxygens_on_Hf": 0.83}, "Ta": {"effective_coordination_number": 5.26, "oxygen_bond_angstrom": 1.945, "share_of_its_oxygens_on_Si": 0.21, "share_of_its_oxygens_on_Hf": 0.66}}, "Si_O_Si_bridges": 44, "oxygens_on_one_Si": 8, "O_O_bonds": 0}, "structure_from_the_learned_potentials": {"cell_angstrom": [10.5, 10.5, 29.0], "elements": "Si O Si O O O O O O Si O O Si O O O Si O O O Si O O O Si O O O O O Si O Si Si Si Si Si Si O O O O O Si Si O O O Si O O Si O Si Si O O Si O Si O O O O Si O O O O O Si O O O O Hf O O O O Hf O O Hf O Hf Hf O O O O O Hf O Hf O Hf O Hf Hf Hf O Hf O Hf O Hf O Hf O O Hf O O Hf O Hf O O O O O O Hf Hf Hf Hf O O O O Hf O O O O O O O O O Hf O O O O Ta O O O Ca O O O O O Ta O O O Ta Ta O Ta O O Ta Ca O", "tags": "1101011001111011100000001111101011110001110010010010100110011011100100011222211212221212111121121112121222112221121122111211122112222222111122121111111111111111111111111", "positions_angstrom": [[0.231, 1.103, 12.375], [7.897, 2.343, 13.017], [9.562, 9.841, 6.29], [10.041, 2.448, 11.791], [8.583, 8.67, 5.682], [6.688, 3.227, 15.822], [3.363, 3.021, 10.87], [3.155, 3.699, 7.845], [9.185, 4.072, 5.585], [0.912, 6.584, 12.347], [4.015, 9.075, 9.871], [2.981, 0.844, 9.438], [7.788, 8.034, 9.515], [2.905, 9.26, 7.577], [1.747, 1.227, 11.787], [5.695, 3.284, 9.708], [2.769, 9.766, 9.121], [1.441, 1.63, 7.28], [7.373, 2.01, 5.764], [2.531, 6.176, 7.295], [7.741, 3.559, 6.216], [5.068, 5.57, 7.574], [2.299, 7.861, 5.354], [6.284, 1.317, 8.036], [4.697, 10.453, 13.783], [1.249, 2.787, 9.55], [9.228, 8.754, 9.79], [3.506, 5.814, 9.629], [4.91, 9.91, 12.26], [8.574, 0.166, 7.307], [5.083, 8.813, 11.045], [7.752, 3.458, 7.872], [3.82, 6.052, 11.197], [6.924, 2.533, 8.969], [4.894, 3.378, 11.125], [8.477, 2.745, 11.543], [7.122, 0.737, 6.779], [2.515, 6.272, 5.677], [0.587, 4.054, 7.3], [3.923, 6.505, 16.622], [5.423, 2.436, 12.296], [0.633, 8.074, 11.76], [2.121, 0.061, 5.376], [1.067, 1.28, 5.712], [8.664, 5.821, 11.301], [4.037, 5.784, 5.2], [10.129, 0.573, 5.377], [1.286, 9.41, 9.681], [3.575, 5.255, 8.129], [0.416, 9.106, 6.801], [8.164, 4.298, 11.257], [7.108, 8.424, 6.38], [10.049, 10.368, 11.589], [5.492, 5.781, 6.014], [1.964, 9.177, 6.251], [6.586, 8.717, 10.411], [4.624, 7.388, 11.653], [1.657, 3.068, 8.017], [7.347, 8.009, 7.94], [2.305, 1.924, 10.441], [8.107, 6.494, 9.936], [6.373, 9.893, 6.221], [2.392, 6.062, 11.939], [10.267, 5.701, 11.594], [0.038, 9.127, 10.679], [0.985, 2.749, 5.002], [1.237, 5.369, 5.129], [7.89, 2.013, 10.193], [6.233, 7.219, 5.748], [6.572, 4.59, 5.688], [0.334, 4.105, 5.7], [8.056, 6.733, 12.501], [4.46, 3.681, 14.506], [2.383, 8.108, 22.177], [0.62, 3.174, 23.992], [4.132, 6.994, 22.464], [5.878, 5.588, 21.978], [9.644, 1.413, 17.976], [4.169, 1.412, 20.379], [7.636, 0.368, 23.929], [3.976, 7.63, 18.395], [4.128, 3.178, 23.99], [0.627, 0.366, 23.935], [4.126, 1.743, 22.466], [0.495, 1.55, 20.236], [0.632, 6.991, 22.47], [9.377, 5.479, 19.903], [7.624, 3.177, 23.988], [7.712, 4.349, 19.565], [0.395, 4.178, 19.77], [0.738, 9.496, 19.762], [10.349, 4.1, 17.074], [9.374, 4.327, 23.565], [7.472, 9.385, 19.983], [5.932, 5.352, 19.853], [2.37, 0.331, 21.98], [0.62, 8.215, 18.077], [6.755, 4.713, 13.575], [9.444, 0.256, 19.766], [2.374, 4.326, 23.565], [2.579, 10.376, 19.764], [5.876, 2.859, 22.17], [2.824, 2.478, 15.164], [4.125, 5.618, 23.932], [0.622, 1.741, 22.463], [4.138, 8.426, 23.992], [4.996, 4.778, 16.209], [0.544, 6.661, 20.419], [5.877, 4.328, 23.559], [7.632, 8.427, 23.99], [5.883, 8.111, 22.169], [10.276, 0.538, 15.923], [5.672, 1.584, 18.386], [9.375, 5.587, 21.985], [2.215, 5.332, 19.931], [7.724, 1.408, 20.247], [9.385, 9.579, 23.561], [9.386, 8.109, 22.177], [2.485, 3.95, 18.44], [2.534, 1.458, 18.577], [7.66, 6.808, 20.362], [0.637, 8.424, 23.998], [5.449, 4.27, 18.121], [5.938, 0.297, 19.906], [0.796, 2.665, 18.381], [7.627, 1.743, 22.459], [5.885, 9.576, 23.56], [6.027, 6.955, 18.514], [2.581, 9.104, 17.992], [5.88, 0.334, 21.978], [7.623, 5.62, 23.937], [7.632, 6.994, 22.465], [4.129, 0.368, 23.934], [2.373, 2.855, 22.18], [9.381, 0.334, 21.974], [2.368, 5.583, 21.982], [0.598, 9.326, 16.307], [6.638, 9.096, 17.315], [4.113, 6.621, 20.232], [1.692, 4.124, 14.898], [0.626, 5.616, 23.942], [2.384, 9.577, 23.566], [9.206, 6.804, 18.326], [9.374, 2.861, 22.172], [4.235, 4.052, 20.219], [0.922, 6.605, 13.968], [6.794, 9.644, 15.525], [6.039, 0.76, 14.369], [3.396, 0.832, 14.126], [4.862, 9.209, 14.864], [7.57, 2.78, 17.876], [1.254, 1.854, 16.375], [4.437, 9.394, 19.635], [8.252, 0.291, 15.747], [0.896, 6.739, 16.553], [4.853, 4.906, 11.637], [6.34, 2.89, 13.987], [3.923, 2.831, 16.752], [2.173, 6.786, 18.634], [9.239, 9.248, 18.269], [7.599, 6.221, 14.306], [4.099, 2.766, 18.763], [7.581, 8.228, 14.674], [7.704, 8.019, 18.704], [0.197, 0.915, 13.982], [6.458, 6.065, 15.793], [0.381, 5.22, 15.654], [2.418, 7.909, 15.286], [9.139, 5.405, 14.899]]}, "structure_after_r2SCAN": {"cell_angstrom": [10.5, 10.5, 29.0], "elements": "Si O Si O O O O O O Si O O Si O O O Si O O O Si O O O Si O O O O O Si O Si Si Si Si Si Si O O O O O Si Si O O O Si O O Si O Si Si O O Si O Si O O O O Si O O O O O Si O O O O Hf O O O O Hf O O Hf O Hf Hf O O O O O Hf O Hf O Hf O Hf Hf Hf O Hf O Hf O Hf O Hf O O Hf O O Hf O Hf O O O O O O Hf Hf Hf Hf O O O O Hf O O O O O O O O O Hf O O O O Ta O O O Ca O O O O O Ta O O O Ta Ta O Ta O O Ta Ca O", "tags": "1101011001111011100000001111101011110001110010010010100110011011100100011222211212221212111121121112121222112221121122111211122112222222111122121111111111111111111111111", "positions_angstrom": [[0.284, 0.972, 12.291], [7.94, 2.059, 12.864], [9.562, 9.841, 6.29], [10.102, 2.326, 11.723], [8.583, 8.67, 5.682], [6.742, 2.981, 15.666], [3.387, 2.983, 10.814], [3.155, 3.699, 7.845], [9.185, 4.072, 5.585], [0.911, 6.398, 12.258], [4.124, 8.99, 9.798], [3.015, 0.77, 9.435], [7.853, 7.899, 9.475], [2.905, 9.26, 7.577], [1.811, 1.154, 11.759], [5.751, 3.287, 9.684], [2.836, 9.691, 9.128], [1.441, 1.63, 7.28], [7.373, 2.01, 5.764], [2.531, 6.176, 7.295], [7.741, 3.559, 6.216], [5.068, 5.57, 7.574], [2.299, 7.861, 5.354], [6.284, 1.317, 8.036], [4.778, 10.191, 13.718], [1.266, 2.737, 9.545], [9.314, 8.57, 9.749], [3.508, 5.762, 9.639], [5.027, 9.763, 12.181], [8.574, 0.166, 7.307], [5.166, 8.676, 10.977], [7.752, 3.458, 7.872], [3.857, 5.947, 11.2], [6.952, 2.507, 8.945], [4.927, 3.291, 11.078], [8.539, 2.569, 11.436], [7.122, 0.737, 6.779], [2.515, 6.272, 5.677], [0.587, 4.054, 7.3], [3.982, 6.159, 16.433], [5.465, 2.241, 12.144], [0.642, 7.927, 11.773], [2.121, 0.061, 5.376], [1.067, 1.28, 5.712], [8.735, 5.641, 11.158], [4.037, 5.784, 5.2], [10.129, 0.573, 5.377], [1.389, 9.255, 9.713], [3.575, 5.255, 8.129], [0.416, 9.106, 6.801], [8.23, 4.123, 11.161], [7.108, 8.424, 6.38], [10.109, 10.249, 11.492], [5.492, 5.781, 6.014], [1.964, 9.177, 6.251], [6.683, 8.552, 10.417], [4.662, 7.283, 11.616], [1.657, 3.068, 8.017], [7.347, 8.009, 7.94], [2.339, 1.868, 10.408], [8.133, 6.332, 9.821], [6.373, 9.893, 6.221], [2.447, 5.964, 11.967], [10.354, 5.544, 11.36], [0.103, 8.968, 10.649], [0.985, 2.749, 5.002], [1.237, 5.369, 5.129], [7.938, 1.872, 10.088], [6.233, 7.219, 5.748], [6.572, 4.59, 5.688], [0.334, 4.105, 5.7], [8.166, 6.513, 12.404], [4.513, 3.391, 14.332], [2.514, 7.617, 21.956], [0.751, 2.684, 23.771], [4.263, 6.504, 22.242], [6.008, 5.097, 21.757], [9.779, 1.017, 17.794], [4.308, 0.961, 20.154], [7.767, -0.123, 23.708], [4.087, 7.247, 18.196], [4.259, 2.688, 23.769], [0.757, -0.125, 23.713], [4.256, 1.253, 22.244], [0.654, 1.086, 20.032], [0.763, 6.501, 22.249], [9.503, 5.03, 19.661], [7.755, 2.686, 23.767], [7.833, 3.912, 19.331], [0.529, 3.738, 19.609], [0.864, 9.068, 19.551], [10.446, 3.755, 16.945], [9.505, 3.836, 23.344], [7.59, 8.918, 19.844], [6.052, 4.918, 19.636], [2.501, -0.16, 21.759], [0.716, 7.836, 17.865], [6.848, 4.428, 13.42], [9.573, -0.173, 19.561], [2.505, 3.836, 23.344], [2.69, 9.969, 19.537], [6.007, 2.368, 21.949], [2.871, 2.17, 14.994], [4.255, 5.127, 23.71], [0.753, 1.25, 22.242], [4.269, 7.936, 23.771], [5.073, 4.446, 16.032], [0.642, 6.212, 20.208], [6.008, 3.837, 23.338], [7.762, 7.936, 23.768], [6.013, 7.62, 21.947], [10.354, 0.205, 15.788], [5.795, 1.172, 18.157], [9.506, 5.096, 21.763], [2.334, 4.931, 19.72], [7.841, 0.946, 20.018], [9.516, 9.089, 23.34], [9.516, 7.618, 21.955], [2.609, 3.564, 18.249], [2.666, 1.057, 18.365], [7.792, 6.348, 20.144], [0.768, 7.933, 23.776], [5.535, 3.888, 17.925], [6.062, -0.156, 19.662], [0.932, 2.274, 18.201], [7.758, 1.252, 22.238], [6.016, 9.086, 23.339], [6.141, 6.55, 18.308], [2.698, 8.721, 17.726], [6.01, -0.156, 21.757], [7.754, 5.129, 23.716], [7.763, 6.503, 22.243], [4.259, -0.123, 23.712], [2.504, 2.364, 21.959], [9.511, -0.157, 21.752], [2.499, 5.092, 21.761], [0.676, 8.979, 16.102], [6.71, 8.798, 17.232], [4.25, 6.161, 20.015], [1.719, 3.803, 14.71], [0.757, 5.125, 23.721], [2.514, 9.086, 23.344], [9.322, 6.409, 18.114], [9.505, 2.371, 21.95], [4.384, 3.582, 20.039], [0.826, 6.308, 13.868], [6.875, 9.353, 15.439], [6.09, 0.525, 14.308], [3.425, 0.486, 14.037], [4.972, 8.918, 14.751], [7.689, 2.365, 17.635], [1.352, 1.513, 16.219], [4.535, 8.969, 19.432], [8.317, 0.034, 15.644], [1.039, 6.365, 16.404], [4.88, 4.8, 11.651], [6.396, 2.608, 13.838], [4.01, 2.466, 16.548], [2.287, 6.454, 18.504], [9.338, 8.858, 18.076], [7.672, 5.932, 14.18], [4.23, 2.347, 18.557], [7.699, 7.954, 14.611], [7.808, 7.599, 18.528], [0.239, 0.726, 13.882], [6.47, 5.803, 15.606], [0.429, 4.884, 15.499], [2.492, 7.607, 15.138], [9.141, 5.037, 14.842]]}, "run_times": ["melt and quench of 2 cells with the learned potential PET-MAD, 64 runs (169 atoms): 2,121 to 4,996 s each on 4 vCPUs (AMD EPYC, Intel Xeon).", "r²SCAN relaxation, 128 runs (169 atoms): 104 to 1,045 s each on 16 vCPUs (AMD EPYC, Intel Xeon).", "HSE06 single point, 4 runs (169 atoms): 406 to 755 s each on 16 vCPUs (AMD EPYC)."]}